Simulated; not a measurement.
{"series": "Core levels after adsorption of ZnEt2 on monoclinic ZrO₂(-111)", "what_changes": "how the surface is ended", "about": "These values are gathered from the members' own records, and the series may have further members that aren't given here. A pair of members is compared in the methods that have both. The methods disagree on it if two put it in opposite orders, each by more than any stated margin, and it's otherwise too close to tell if one is within that margin. Signs are counted likewise. A percentage is null where the mean size is within the margin. Agreement between methods doesn't show that they're right.", "quantities": [{"quantity": "Zn 2p3/2 binding energy from the clean face's vacuum level, in eV", "methods_and_checks": ["Plane-wave PAW DFT in VASP 6.6.1, as the difference of total energies with and without a core hole, corrected on a surface for the hole's periodic images. Each functional takes the same structure, which r²SCAN+rVV10 in our DFT code relaxed, mostly from a learned potential's proposal. Each element's binding energies are tied to one measured line, so the functionals' agreement on their size shows little, and it's their changes between members that test them. The runs have a frozen core, and on our test molecules r²SCAN's 2p shifts of Al, Si, P and S were on average 6 to 7% larger than all-electron PySCF's, by up to 0.6 eV, and some metals' were off by as large a share or more. A small shift whose initial- and final-state parts nearly cancel can be off by a larger one. A member with unlike atoms of an element gives the sort that its note names. Unless the quantity names an element, that atom can be of another element from one member to the next, as the one that binds comes first. Outside metals each face has its own zero, its vacuum level, so a change of binding energy between faces includes that of their potentials, and spectra wouldn't show it as it stands. Members can differ in their site and coverage, and their own records have the known errors."], "members": [{"member": "bare monoclinic ZrO₂(-111)", "note": "2p3/2 of Zn in ZnEt2, bonded to 2 C, and to 2 O of the surface; its sort is unchecked against measurements", "r²SCAN": 1026.22, "HSE06": 1026.23, "PBEsol": 1026.19}, {"member": "hydroxylated monoclinic ZrO₂(-111), with 4.5 bridging OH per nm²", "note": "2p3/2 of Zn in ZnEt2, bonded to 2 C, and to 2 O of the surface; its sort is unchecked against measurements", "r²SCAN": 1025.61, "HSE06": 1025.63, "PBEsol": 1025.57}], "agreement": {"margin": 0.1, "all methods": {"on_each_member's_sign": {"agree": 2, "disagree": 0}, "on_each_pair's_order": {"agree": 1, "disagree": 0}}, "HSE06 against r²SCAN": {"on_each_member's_sign": {"agree": 2, "disagree": 0}, "on_each_pair's_order": {"agree": 1, "disagree": 0}, "mean_difference": 0.015, "mean_absolute_difference_as_percent_of_the_mean_size": 0.0, "mean_absolute_difference_in_changes_between_members_as_percent_of_their_mean_size": 1.6}, "PBEsol against r²SCAN": {"on_each_member's_sign": {"agree": 2, "disagree": 0}, "on_each_pair's_order": {"agree": 1, "disagree": 0}, "mean_difference": -0.035, "mean_absolute_difference_as_percent_of_the_mean_size": 0.0, "mean_absolute_difference_in_changes_between_members_as_percent_of_their_mean_size": 1.6}}}, {"quantity": "shift from free ZnEt2's Zn bonded to 2 C, in eV", "methods_and_checks": ["Plane-wave PAW DFT in VASP 6.6.1, as the difference of total energies with and without a core hole, corrected on a surface for the hole's periodic images. Each functional takes the same structure, which r²SCAN+rVV10 in our DFT code relaxed, mostly from a learned potential's proposal. Each element's binding energies are tied to one measured line, so the functionals' agreement on their size shows little, and it's their changes between members that test them. The runs have a frozen core, and on our test molecules r²SCAN's 2p shifts of Al, Si, P and S were on average 6 to 7% larger than all-electron PySCF's, by up to 0.6 eV, and some metals' were off by as large a share or more. A small shift whose initial- and final-state parts nearly cancel can be off by a larger one. A member with unlike atoms of an element gives the sort that its note names. Unless the quantity names an element, that atom can be of another element from one member to the next, as the one that binds comes first. Outside metals each face has its own zero, its vacuum level, so a change of binding energy between faces includes that of their potentials, and spectra wouldn't show it as it stands. Members can differ in their site and coverage, and their own records have the known errors."], "members": [{"member": "bare monoclinic ZrO₂(-111)", "note": "2p3/2 of Zn in ZnEt2, bonded to 2 C, and to 2 O of the surface; counted from free ZnEt2's Zn bonded to 2 C; its sort is unchecked against measurements", "r²SCAN": -2.2, "HSE06": -2.18, "PBEsol": -2.18}, {"member": "hydroxylated monoclinic ZrO₂(-111), with 4.5 bridging OH per nm²", "note": "2p3/2 of Zn in ZnEt2, bonded to 2 C, and to 2 O of the surface; counted from free ZnEt2's Zn bonded to 2 C; its sort is unchecked against measurements", "r²SCAN": -2.81, "HSE06": -2.78, "PBEsol": -2.79}], "agreement": {"margin": 0.1, "all methods": {"on_each_member's_sign": {"agree": 2, "disagree": 0}, "on_each_pair's_order": {"agree": 1, "disagree": 0}}, "HSE06 against r²SCAN": {"on_each_member's_sign": {"agree": 2, "disagree": 0}, "on_each_pair's_order": {"agree": 1, "disagree": 0}, "mean_difference": 0.025, "mean_absolute_difference_as_percent_of_the_mean_size": 1.0, "mean_absolute_difference_in_changes_between_members_as_percent_of_their_mean_size": 1.6}, "PBEsol against r²SCAN": {"on_each_member's_sign": {"agree": 2, "disagree": 0}, "on_each_pair's_order": {"agree": 1, "disagree": 0}, "mean_difference": 0.02, "mean_absolute_difference_as_percent_of_the_mean_size": 0.8, "mean_absolute_difference_in_changes_between_members_as_percent_of_their_mean_size": 0.0}}}, {"quantity": "C 1s binding energy from the clean face's vacuum level, in eV", "methods_and_checks": ["Plane-wave PAW DFT in VASP 6.6.1, as the difference of total energies with and without a core hole, corrected on a surface for the hole's periodic images. Each functional takes the same structure, which r²SCAN+rVV10 in our DFT code relaxed, mostly from a learned potential's proposal. Each element's binding energies are tied to one measured line, so the functionals' agreement on their size shows little, and it's their changes between members that test them. The runs have a frozen core, and on our test molecules r²SCAN's 2p shifts of Al, Si, P and S were on average 6 to 7% larger than all-electron PySCF's, by up to 0.6 eV, and some metals' were off by as large a share or more. A small shift whose initial- and final-state parts nearly cancel can be off by a larger one. A member with unlike atoms of an element gives the sort that its note names. Unless the quantity names an element, that atom can be of another element from one member to the next, as the one that binds comes first. Outside metals each face has its own zero, its vacuum level, so a change of binding energy between faces includes that of their potentials, and spectra wouldn't show it as it stands. Members can differ in their site and coverage, and their own records have the known errors."], "members": [{"member": "bare monoclinic ZrO₂(-111)", "note": "1s of C in ZnEt2, bonded to 2 H, C and Zn, and to Zr of the surface; its sort is unchecked against measurements", "r²SCAN": 288.52, "HSE06": 288.56, "PBEsol": 288.68}, {"member": "hydroxylated monoclinic ZrO₂(-111), with 4.5 bridging OH per nm²", "note": "1s of C in ZnEt2, bonded to 2 H, C and Zn, and to Zr of the surface; its sort is unchecked against measurements", "r²SCAN": 288.23, "HSE06": 288.28, "PBEsol": 288.38}], "agreement": {"margin": 0.1, "all methods": {"on_each_member's_sign": {"agree": 2, "disagree": 0}, "on_each_pair's_order": {"agree": 1, "disagree": 0}}, "HSE06 against r²SCAN": {"on_each_member's_sign": {"agree": 2, "disagree": 0}, "on_each_pair's_order": {"agree": 1, "disagree": 0}, "mean_difference": 0.045, "mean_absolute_difference_as_percent_of_the_mean_size": 0.0, "mean_absolute_difference_in_changes_between_members_as_percent_of_their_mean_size": 3.4}, "PBEsol against r²SCAN": {"on_each_member's_sign": {"agree": 2, "disagree": 0}, "on_each_pair's_order": {"agree": 1, "disagree": 0}, "mean_difference": 0.155, "mean_absolute_difference_as_percent_of_the_mean_size": 0.1, "mean_absolute_difference_in_changes_between_members_as_percent_of_their_mean_size": 3.4}}}, {"quantity": "shift from free ZnEt2's C bonded to 2 H, C and Zn, in eV", "methods_and_checks": ["Plane-wave PAW DFT in VASP 6.6.1, as the difference of total energies with and without a core hole, corrected on a surface for the hole's periodic images. Each functional takes the same structure, which r²SCAN+rVV10 in our DFT code relaxed, mostly from a learned potential's proposal. Each element's binding energies are tied to one measured line, so the functionals' agreement on their size shows little, and it's their changes between members that test them. The runs have a frozen core, and on our test molecules r²SCAN's 2p shifts of Al, Si, P and S were on average 6 to 7% larger than all-electron PySCF's, by up to 0.6 eV, and some metals' were off by as large a share or more. A small shift whose initial- and final-state parts nearly cancel can be off by a larger one. A member with unlike atoms of an element gives the sort that its note names. Unless the quantity names an element, that atom can be of another element from one member to the next, as the one that binds comes first. Outside metals each face has its own zero, its vacuum level, so a change of binding energy between faces includes that of their potentials, and spectra wouldn't show it as it stands. Members can differ in their site and coverage, and their own records have the known errors."], "members": [{"member": "bare monoclinic ZrO₂(-111)", "note": "1s of C in ZnEt2, bonded to 2 H, C and Zn, and to Zr of the surface; counted from free ZnEt2's C bonded to 2 H, C and Zn; its sort is unchecked against measurements", "r²SCAN": -0.93, "HSE06": -0.91, "PBEsol": -0.94}, {"member": "hydroxylated monoclinic ZrO₂(-111), with 4.5 bridging OH per nm²", "note": "1s of C in ZnEt2, bonded to 2 H, C and Zn, and to Zr of the surface; counted from free ZnEt2's C bonded to 2 H, C and Zn; its sort is unchecked against measurements", "r²SCAN": -1.23, "HSE06": -1.18, "PBEsol": -1.23}], "agreement": {"margin": 0.1, "all methods": {"on_each_member's_sign": {"agree": 2, "disagree": 0}, "on_each_pair's_order": {"agree": 1, "disagree": 0}}, "HSE06 against r²SCAN": {"on_each_member's_sign": {"agree": 2, "disagree": 0}, "on_each_pair's_order": {"agree": 1, "disagree": 0}, "mean_difference": 0.035, "mean_absolute_difference_as_percent_of_the_mean_size": 3.2, "mean_absolute_difference_in_changes_between_members_as_percent_of_their_mean_size": 10.0}, "PBEsol against r²SCAN": {"on_each_member's_sign": {"agree": 2, "disagree": 0}, "on_each_pair's_order": {"agree": 1, "disagree": 0}, "mean_difference": -0.005, "mean_absolute_difference_as_percent_of_the_mean_size": 0.5, "mean_absolute_difference_in_changes_between_members_as_percent_of_their_mean_size": 3.3}}}, {"quantity": "shift from free ZnEt2's C bonded to 3 H and C, in eV", "methods_and_checks": ["Plane-wave PAW DFT in VASP 6.6.1, as the difference of total energies with and without a core hole, corrected on a surface for the hole's periodic images. Each functional takes the same structure, which r²SCAN+rVV10 in our DFT code relaxed, mostly from a learned potential's proposal. Each element's binding energies are tied to one measured line, so the functionals' agreement on their size shows little, and it's their changes between members that test them. The runs have a frozen core, and on our test molecules r²SCAN's 2p shifts of Al, Si, P and S were on average 6 to 7% larger than all-electron PySCF's, by up to 0.6 eV, and some metals' were off by as large a share or more. A small shift whose initial- and final-state parts nearly cancel can be off by a larger one. A member with unlike atoms of an element gives the sort that its note names. Unless the quantity names an element, that atom can be of another element from one member to the next, as the one that binds comes first. Outside metals each face has its own zero, its vacuum level, so a change of binding energy between faces includes that of their potentials, and spectra wouldn't show it as it stands. Members can differ in their site and coverage, and their own records have the known errors."], "members": [{"member": "bare monoclinic ZrO₂(-111)", "note": "1s of C in ZnEt2, bonded to 3 H and C; counted from free ZnEt2's C bonded to 3 H and C; its sort is unchecked against measurements", "r²SCAN": -0.68, "HSE06": -0.65, "PBEsol": -0.73}, {"member": "hydroxylated monoclinic ZrO₂(-111), with 4.5 bridging OH per nm²", "note": "1s of C in ZnEt2, bonded to 3 H and C; counted from free ZnEt2's C bonded to 3 H and C; its sort is unchecked against measurements", "r²SCAN": -1.41, "HSE06": -1.41, "PBEsol": -1.43}], "agreement": {"margin": 0.1, "all methods": {"on_each_member's_sign": {"agree": 2, "disagree": 0}, "on_each_pair's_order": {"agree": 1, "disagree": 0}}, "HSE06 against r²SCAN": {"on_each_member's_sign": {"agree": 2, "disagree": 0}, "on_each_pair's_order": {"agree": 1, "disagree": 0}, "mean_difference": 0.015, "mean_absolute_difference_as_percent_of_the_mean_size": 1.4, "mean_absolute_difference_in_changes_between_members_as_percent_of_their_mean_size": 4.1}, "PBEsol against r²SCAN": {"on_each_member's_sign": {"agree": 2, "disagree": 0}, "on_each_pair's_order": {"agree": 1, "disagree": 0}, "mean_difference": -0.035, "mean_absolute_difference_as_percent_of_the_mean_size": 3.3, "mean_absolute_difference_in_changes_between_members_as_percent_of_their_mean_size": 4.1}}}, {"quantity": "shift from the substrate's own line, of a surface atom that the species has changed, in eV", "methods_and_checks": ["Plane-wave PAW DFT in VASP 6.6.1, as the difference of total energies with and without a core hole, corrected on a surface for the hole's periodic images. Each functional takes the same structure, which r²SCAN+rVV10 in our DFT code relaxed, mostly from a learned potential's proposal. Each element's binding energies are tied to one measured line, so the functionals' agreement on their size shows little, and it's their changes between members that test them. The runs have a frozen core, and on our test molecules r²SCAN's 2p shifts of Al, Si, P and S were on average 6 to 7% larger than all-electron PySCF's, by up to 0.6 eV, and some metals' were off by as large a share or more. A small shift whose initial- and final-state parts nearly cancel can be off by a larger one. A member with unlike atoms of an element gives the sort that its note names. Unless the quantity names an element, that atom can be of another element from one member to the next, as the one that binds comes first. Outside metals each face has its own zero, its vacuum level, so a change of binding energy between faces includes that of their potentials, and spectra wouldn't show it as it stands. Members can differ in their site and coverage, and their own records have the known errors."], "members": [{"member": "bare monoclinic ZrO₂(-111)", "note": "3d5/2 of surface Zr bonded to 6 O, and to C of the species; its sort is unchecked against measurements", "r²SCAN": -0.03, "HSE06": -0.02, "PBEsol": -0.05}, {"member": "hydroxylated monoclinic ZrO₂(-111), with 4.5 bridging OH per nm²", "note": "3d5/2 of surface Zr bonded to 6 O and H, and to C of the species; its sort is unchecked against measurements", "r²SCAN": 0.17, "HSE06": 0.21, "PBEsol": 0.15}], "agreement": {"margin": 0.1, "all methods": {"on_each_member's_sign": {"agree": 1, "disagree": 0, "too_close_to_tell": 1}, "on_each_pair's_order": {"agree": 1, "disagree": 0}}, "HSE06 against r²SCAN": {"on_each_member's_sign": {"agree": 1, "disagree": 0, "too_close_to_tell": 1}, "on_each_pair's_order": {"agree": 1, "disagree": 0}, "mean_difference": 0.025, "mean_absolute_difference_as_percent_of_the_mean_size": null, "mean_absolute_difference_in_changes_between_members_as_percent_of_their_mean_size": 15.0}, "PBEsol against r²SCAN": {"on_each_member's_sign": {"agree": 1, "disagree": 0, "too_close_to_tell": 1}, "on_each_pair's_order": {"agree": 1, "disagree": 0}, "mean_difference": -0.02, "mean_absolute_difference_as_percent_of_the_mean_size": null, "mean_absolute_difference_in_changes_between_members_as_percent_of_their_mean_size": 0.0}}}]}